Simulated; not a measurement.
{"formula": "Zr3AlC2", "space_group": "P6_3/mmc", "property": "lattice thermal conductivity", "of": {"temperature_K": 600}, "method": {"name": "the phonons' Boltzmann equation with three-phonon, four-phonon and isotope scattering but none by electrons, and wave-like tunnelling between branches, on forces from r²SCAN", "program": "The DFT code, phono3py 4.13 and FourPhonon 1.3, with our own scripts for the force constants", "known_error": "In our test on six metals, against the lattice's part in published calculations that have the electrons' scattering, three came within 15% and three were about 2 to 4 times too high, and four carbides and nitrides that we checked for their high values were 4 to 9 times too high."}, "notes": ["The crystal is taken as perfectly ordered, and any mixing of its elements on one kind of site, as in a solid solution, would usually lower the conductivity, and greatly if their masses differ widely.", "The conductivity is a mean over directions, for the perfect lattice as it is at 0 K, whether or not that survives to this temperature.", "The force constants were fitted to the forces in 62 randomly displaced supercells, without the long-range forces of Born charges, which need a gap.", "In r²SCAN the crystal has no gap, or one of under 0.1 eV. Heat that electrons carry, which is most of a good metal's, is left out, and so is their scattering of phonons. In our test, InAs, InSb and black phosphorus, whose calculated gaps are under 0.1 eV, came within 13% of their measured conductivities. Cu, TiC and θ-TaN came within 15% of the lattice's part in published calculations that have that scattering, but W was 4 times as high. Al was about 2 to 3.5 times as high as published even without it. TiN, HfN, TaC and NbC, which were checked for their high values, were 4 to 9 times as high as published lattice parts.", "The strongest bonds set the cubic forces' share, which says little of a loosely held atom.", "The carriers' medians are weighted by the heat that each mode carries, and that of the free path needn't be the product of the other two. These medians follow whichever modes still carry the heat, so more scattering can raise them.", "Branches are counted from the lowest at each wavevector.", "The phonons' mesh has 675 wavevectors, and a listed mode's share of the heat is that of all its equivalent wavevectors together. The modes nearest Γ also stand for the longer waves that the mesh misses, so their shares, and those of the lowest frequencies, depend on the mesh.", "Tunnelling between branches is in the conductivity, and is left out of the shares of the heat and of the medians. Tunnelling isn't calculated again for any figure in grains, with one isotope or without four-phonon scattering.", "The grains' walls are taken to scatter every phonon.", "The heat capacity and the diffusivity too are the vibrations' alone.", "The supercells' electrons are smeared by 0.2 eV, which weakens any anomaly that comes from the Fermi surface.", "Wavevectors q are in the reciprocal axes of the conventional cell."], "caution": "Some of these results are doubtful; see the notes after them.", "values": {"conductivity_W_per_m_K": 4.1, "conductivity_by_axis_W_per_m_K": {"a": 4.9, "b": 4.9, "c": 2.6}, "isotopically_pure_conductivity_W_per_m_K": 4.3, "conductivity_in_100_nm_grains_W_per_m_K": 3.1, "lattice_thermal_diffusivity_mm2_per_s": 1.7, "isochoric_heat_capacity_MJ_per_m3_K": 2.44, "heat_carriers": {"median_free_path_nm": 21, "median_speed_km_per_s": 3.8, "median_lifetime_ps": 5.7, "percent_of_heat_capacity_that_carries_half_the_heat": 0.78}, "frequency_below_which_heat_is_carried_cm-1": {"50%": 81, "90%": 216}, "percent_of_heat_by_frequency_cm-1": {"0 to 50": 25, "50 to 100": 34, "100 to 150": 12, "150 to 200": 15, "200 to 250": 9, "250 to 300": 1, "over 300": 4}, "percent_of_heat_by_branch": {"1": 16, "2": 16, "3": 15, "4": 6, "5": 10, "6": 9, "7 to 36": 28}, "modes_that_carry_the_most_heat": [{"branch": 3, "at": "q = (1/15, 0, 0)", "equivalent_wavevectors": 6, "frequency_cm-1": 57, "speed_km_per_s": 7.1, "lifetime_ps": 13, "percent_of_heat": 6.6}, {"branch": 5, "at": "q = (1/15, 0, 1/3)", "equivalent_wavevectors": 12, "frequency_cm-1": 66, "speed_km_per_s": 6.6, "lifetime_ps": 7.7, "percent_of_heat": 5.2}, {"branch": 1, "at": "q = (1/15, 0, 0)", "equivalent_wavevectors": 6, "frequency_cm-1": 34, "speed_km_per_s": 4.4, "lifetime_ps": 24, "percent_of_heat": 4.4}, {"branch": 1, "at": "q = (1/15, 0, 1/3)", "equivalent_wavevectors": 12, "frequency_cm-1": 41, "speed_km_per_s": 4.0, "lifetime_ps": 17, "percent_of_heat": 4.3}, {"branch": 2, "at": "q = (1/15, 0, 0)", "equivalent_wavevectors": 6, "frequency_cm-1": 35, "speed_km_per_s": 4.5, "lifetime_ps": 22, "percent_of_heat": 4.2}, {"branch": 2, "at": "q = (1/15, 0, 1/3)", "equivalent_wavevectors": 12, "frequency_cm-1": 43, "speed_km_per_s": 4.3, "lifetime_ps": 12, "percent_of_heat": 3.6}, {"branch": 3, "at": "q = (0, 0, 1/3)", "equivalent_wavevectors": 2, "frequency_cm-1": 37, "speed_km_per_s": 6.4, "lifetime_ps": 26, "percent_of_heat": 2.6}, {"branch": 1, "at": "q = (0, 0, 1/3)", "equivalent_wavevectors": 2, "frequency_cm-1": 24, "speed_km_per_s": 4.1, "lifetime_ps": 60, "percent_of_heat": 2.6}], "heat_capacity_weighted_anharmonic_linewidth_percent_of_frequency": 6.6, "that_linewidth_without_four_phonon_scattering_percent": 4.4, "cubic_forces_at_classical_thermal_displacements_percent_of_harmonic": 18, "four_phonon_percent_of_heat_carrying_phonons_scattering": 12, "tunnelling_percent_of_conductivity": 5}, "structure": {"cell": {"a": 3.335, "c": 19.938}, "sites": [["Zr", "2a", 0, 0, 0], ["Zr", "4f", "1/3", "2/3", 0.1304], ["Al", "2b", 0, 0, 0.25], ["C", "4f", "1/3", "2/3", 0.5709]], "relaxed_in": "r²SCAN", "starting_structure": "a calculated one from the Open Quantum Materials Database"}, "ground_state": {"method": "r²SCAN", "program": "dft", "energy_above_hull_meV_per_atom": 18, "magnetic_order": "none"}, "notes_on_the_results": {"notes": ["The conductivity would be 18% higher without four-phonon scattering, and unchanged in the relaxation-time approximation.", "Our own correction for the longest sound waves, which phono3py's mesh samples poorly, gives 14% of the conductivity.", "At 600 K its phonons are strongly damped. Heat then also shifts their frequencies, which is left out, and can change the value by a third or more.", "A separate calculation of its harmonic spectrum, by frozen waves, found no imaginary mode at its own wavevectors."]}, "run_times": {"this_property": ["Drawing of randomly displaced supercells: 1 s on 4 vCPUs (AMD EPYC).", "r²SCAN single point, 66 runs: from 15 s (36 atoms, 50 k-points) to 54 s (60 atoms, 48 k-points) on 16 vCPUs (AMD EPYC), summing to 33 min.", "phono3py and FourPhonon, phonon Boltzmann transport with three-phonon scattering and randomly sampled four-phonon processes, after a fit of force constants to given forces (12 atoms, 675 three-phonon q-points): 3.4 min on 16 vCPUs (AMD EPYC).", "Together these used 9.7 vCPU-hours."]}}